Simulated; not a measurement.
{"formula": "BiInS3", "space_group": "Pnma", "property": "point defect", "of": {"defect": "Bi on In's site"}, "method": {"name": "r²SCAN+rVV10 supercell at one k-point, searched from several starting structures in PBEsol, corrected for its size, and set against HSE06's band edges", "program": "VASP 6.6.1, with our DFT code for the band edges and the permittivity, and pydefect 0.10.1 for the correction", "known_error": "This sort of defect wasn't checked systematically, but donors' levels deeper than 0.1 eV were 0.4 eV from measured ones on average, and anion vacancies' 0.6 eV; formation energies were 0.5 eV off for Schottky and Frenkel pairs, nearly all in halides, and a like calculation of neutral oxygen vacancies was 0.8 eV off."}, "notes": ["Charges from +2 to 0 were calculated, in a supercell of 60 atoms whose images lie 10.1 Å apart. There, at one mean-value k-point, away from Γ, VASP relaxed eight defect structures with PBEsol, and then, with r²SCAN+rVV10, the best at each charge that the defect held. A relaxation stops, often at its first step in the second functional, once it is predicted to gain under 4 meV more in the first or 8 meV in the second, and that gain is counted. One that runs out of steps may have up to 50 meV left. The size correction (after Kumagai and Oba) uses a static permittivity of 18 to 35 by axis.", "The remaining notes are on the crystal's structure and ground state.", "Without spin–orbit coupling, the gap in r²SCAN+rVV10 of a compound of Pb, Bi or Po can be far wider than the real one, as it is in PbTe and Bi₂Te₃.", "With spin–orbit coupling a gap in r²SCAN+rVV10 is usually too narrow, so it needn't be nearer the real one than the gap without."], "caution": "Some of these results are doubtful; see the notes after them.", "structure": {"cell": {"a": 9.333, "b": 3.903, "c": 13.11}, "sites": [["Bi", "4c", 0.0166, 0.25, 0.155], ["In", "4c", 0.1571, 0.25, 0.5428], ["S", "4c", 0.1605, 0.25, 0.9776], ["S", "4c", 0.3053, 0.25, 0.7095], ["S", "4c", 0.4965, 0.25, 0.1153]], "relaxed_in": "r²SCAN+rVV10", "starting_structure": "a calculated one from the Alexandria database"}, "values": {"host_band_gap_eV": 2.17, "stable_charges": [2, 1, 0], "further_charges_may_be_stable": true, "transition_levels": [{"charges": "+2/+1", "above_valence_band_eV": 0.35, "below_conduction_band_eV": 1.82}, {"charges": "+1/0", "above_valence_band_eV": 0.59, "below_conduction_band_eV": 1.58}], "formation_energy_with_fermi_level_at_valence_band_top_eV": {"+2": -0.66, "+1": -0.31, "0": 0.28}, "formation_energy_with_fermi_level_in_mid_gap_eV": 0.28, "growth_for_these_energies": {"favours_the_defect": "most", "chemical_potentials_from_elements_at_0_K_eV": {"Bi": 0.0, "In": -0.85}, "in_equilibrium_with": ["solid Bi₂S₃ from the Materials Project"]}, "opposite_growth": {"chemical_potentials_from_elements_at_0_K_eV": {"Bi": -0.02, "In": -0.76}, "in_equilibrium_with": ["solid In₂S₃ from the Materials Project"], "adds_to_formation_energy_eV": 0.1}, "unpaired_electrons": {"+2": 0, "+1": 1, "0": 0}, "capture_of_a_carrier": {"charge_before": 1, "captures": "electron", "zero_phonon_line_eV": 1.59, "relaxation_energy_eV": 0.26, "mean_phonon_energy_meV": 32, "huang_rhys_factor": 8.3, "classical_barrier_to_nonradiative_capture_eV": 1.68, "emission_peak_if_radiative_eV": 1.32, "emission_width_at_300_K_eV": 0.29}}, "ground_state": {"method": "r²SCAN+rVV10", "program": "our DFT code", "energy_above_hull_meV_per_atom": 0, "magnetic_order": "none"}, "notes_on_the_results": {"notes": ["Aligned by the mean electrostatic potential, HSE06's valence-band top lies 0.31 eV below r²SCAN+rVV10's, and its conduction-band bottom 0.15 eV above r²SCAN+rVV10's, whose gap is 1.72 eV with the supercell's settings. These values leave out spin–orbit coupling, which narrows the ground state's gap by 0.32 eV. Unless it is said below, a deep level stays put while those edges move, so its depth changes by that edge's shift.", "At a charge of +2, it has 6 S at 2.62 to 2.76 Å, where In had 6 S at 2.56 to 2.73 Å. At a charge of +1, with one unpaired electron and 77% of the atoms' spin on six S and one Bi, it has 6 S at 2.66 to 2.82 Å, where In had 6 S at 2.56 to 2.73 Å. At a charge of 0, it has 6 S at 2.71 to 2.88 Å, where In had 6 S at 2.56 to 2.73 Å.", "At a charge of +1 the defect can capture an electron from the conduction-band bottom, which frees 1.59 eV. The atoms then move, by 2.3 amu^½ Å in mass-weighted distance, and give 0.26 eV to phonons, so the emission peaks at 1.32 eV. Of that relaxation, 0.12 eV is the correction for the cell's size, mostly for the ions' polarisation beyond it. The motion and its forces are only those within the cell. By the forces that set off that motion, the phonons' mean energy is 32 meV, and so the Huang–Rhys factor is 8.3. That makes the band 0.21 eV wide at half its height in the cold, and 0.29 eV at 300 K. The two states' parabolas cross 1.7 eV up, which is the classical barrier to capture without light. Any error in HSE06's gap passes into these energies. Stiff modes rule the phonons' mean energy, so the Huang–Rhys factor is a lower bound. In our tests in GaN, this method's emission peaks were 0.15 to 0.9 eV too low.", "No run was made at a negative charge, since the search stops where PBEsol shows no level of the defect's own for more electrons, so such a state isn't ruled out.", "With the Fermi level less than 0.33 eV above the valence-band top its energy is below zero, so it would form until it had pushed the Fermi level back.", "The charge +1 is stable by only 0.12 eV, which is within this method's error, so it may not be stable at all. Only the nearest neighbours are listed, so longer bonds may be left out.", "The remaining notes are on the crystal's structure and ground state.", "Learned potentials relaxed some other structures of this formula and put them higher, and DFT didn't calculate them, so one may still be lower."]}, "run_times": {"this_property": ["Our DFT code, r²SCAN single point, 2 runs (20 atoms): 10 s (20 k-points) and 20 s (84 k-points) on 4 vCPUs (AMD EPYC).", "Our DFT code, r²SCAN single point with band energies, 2 runs (20 atoms, 20 k-points): 10 s (bands at 32 k-points) and 13 s (bands at 67 k-points) on 16 vCPUs (AMD EPYC).", "Our DFT code, r²SCAN single point with band energies, 3 runs (20 atoms): from 15 s (20 k-points, bands at 10 k-points) to 16 s (20 k-points, bands at 17 k-points) on 4 vCPUs (AMD EPYC), summing to 46 s.", "Our DFT code, HSE06 single point with band energies (20 atoms, 24 k-points, bands at 3 k-points): 90 s on 32 vCPUs (AMD EPYC).", "Our DFT code, r²SCAN DFPT Γ-point phonons, permittivity and Born charges with their ground state (20 atoms, 36 k-points, further k-points of its own for the field's response): 70 s on 16 vCPUs (AMD EPYC).", "pydefect, finite-size charge corrections, 6 runs: 2 s each on 4 vCPUs (AMD EPYC), summing to 12 s.", "Its runs, timed or not, include those on the perfect crystal, and any on an element, but not those behind its hull of competing phases."]}}